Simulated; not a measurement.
{"formula": "Nb2InB", "space_group": "P6_3/mmc", "property": "Bader charges", "method": {"name": "r²SCAN, with Bader's analysis of the density", "program": "our DFT code", "known_error": "In our tests on over 100 crystals, our DFT code's and VASP's mean charges of an element differed by 0.01 e in the median, and by about 0.3 e at most, in perchlorates, where our DFT code's match a calculation with all the electrons."}, "notes": ["A Bader charge is not an oxidation state: in a salt it's usually smaller, and in an alloy it also counts how the atoms share the space.", "Our own script averages the atoms' charges, and gives any maximum of the density on a bond between two like atoms of a non-metal or metalloid to those atoms.", "Electrons between the atoms, as in an electride, count as an atom's unless the density has a maximum there."], "values": {"mean_charges_e": {"Nb": 1.1, "In": -0.55, "B": -1.66}, "mean_basin_volumes_Å3": {"Nb": 15.0, "In": 23.9, "B": 12.2}}, "structure": {"cell": {"a": 3.233, "c": 14.598}, "sites": [["Nb", "4f", "1/3", "2/3", 0.585], ["In", "2c", "1/3", "2/3", 0.25], ["B", "2a", 0, 0, 0]], "relaxed_in": "r²SCAN", "starting_structure": "a calculated one from the Open Quantum Materials Database"}, "ground_state": {"method": "r²SCAN", "program": "our DFT code", "energy_above_hull_meV_per_atom": 19, "magnetic_order": "none"}, "run_times": {"this_property": ["Our DFT code, r²SCAN single point with Bader charges (8 atoms, 900 k-points): 20 s on 4 vCPUs (AMD EPYC)."]}}